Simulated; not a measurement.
{"formula": "La3CBi", "space_group": "Pnma", "property": "electric field gradients and quadrupole couplings", "method": {"name": "r²SCAN+rVV10", "program": "dft", "known_error": "In our tests on 74 crystals, 83 quadrupole couplings of various elements lay typically 10% from the measured ones, and within 25% four times in five, though small ones can be far off."}, "notes": ["The gradients are for atoms at rest. Vzz is the tensor's principal value of largest size. A coupling is the size of eQVzz/h, for the isotope's tabulated quadrupole moment Q (Stone, IAEA, INDC(NDS)-0833, 2021, and for Bi arXiv:2503.19488). A site's number counts its element's sites in the structure's order. The gradients are calculated with harder PAW data than usual, which can change the gradients at elements other than Bi by about a tenth.", "Spin–orbit coupling is left out, which can move the gradients at and beside Bi. In our tests it moved some heavy elements' by next to nothing, and Bi's in Bi₂Se₃ by over half.", "At La1, La2, La3 and C, a coarser mesh of k-points may change the gradient by up to a quarter, or by 0.04 × 10²¹ V/m² where it is small."], "caution": "Some of these results are doubtful; see the notes after them.", "values": {"sites": {"La1": {"Vzz_1e21_V_per_m2": -7.73, "asymmetry": 0.17, "isotope": "139La", "quadrupole_coupling_size_MHz": 38.5, "highest_NQR_line_MHz": 8.23}, "La2": {"Vzz_1e21_V_per_m2": 21.6, "asymmetry": 0.26, "isotope": "139La", "quadrupole_coupling_size_MHz": 108, "highest_NQR_line_MHz": 22.9}, "La3": {"Vzz_1e21_V_per_m2": -1.74, "asymmetry": 0.94, "isotope": "139La", "quadrupole_coupling_size_MHz": 8.65, "highest_NQR_line_MHz": 1.68}, "C": {"Vzz_1e21_V_per_m2": -1.09, "asymmetry": 0.82}, "Bi": {"Vzz_1e21_V_per_m2": -13.5, "asymmetry": 0.52, "Vzz_axis": "along b", "isotope": "209Bi", "quadrupole_coupling_size_MHz": 138, "highest_NQR_line_MHz": 22.5}}}, "structure": {"cell": {"a": 8.692, "b": 4.23, "c": 15.323}, "sites": [["La", "4c", 0.0238, 0.25, 0.0986], ["La", "4c", 0.1797, 0.25, 0.5034], ["La", "4c", 0.2876, 0.25, 0.7997], ["C", "4c", 0.1515, 0.25, 0.94], ["Bi", "4c", 0.4154, 0.25, 0.17]], "relaxed_in": "r²SCAN+rVV10", "starting_structure": "a guess, made by putting other elements into another crystal's structure, and relaxing or resizing it with learned potentials"}, "ground_state": {"method": "r²SCAN+rVV10", "program": "dft", "energy_above_hull_meV_per_atom": 0, "magnetic_order": "none"}, "notes_on_the_results": {"notes": ["By Löwdin's projections, Bi's p orbital along the axis of Vzz holds 1.30 electrons, and the two across it 1.26 each on average. These counts move charge from anions to cations, so they compare only between sites with like neighbours, and to about 0.03 electron. In our tests an imbalance of under 0.2 electron followed the gradient poorly.", "Where the asymmetry is near 1, Vzz's sign and axis say little."]}, "run_times": {"this_property": ["r²SCAN+rVV10 single point with electric field gradients, 2 runs (20 atoms, 800 eV cutoff): 65 s (180 k-points) and 1.7 min (330 k-points) on 16 vCPUs.", "r²SCAN+rVV10 single point (20 atoms, 180 k-points): 34 s on 16 vCPUs (AMD EPYC).", "Together these used 53 vCPU-minutes."]}}